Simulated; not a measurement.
{"material": "HfO2 with Ba on 6.25% of the cation sites and compensating vacancies on 3.12% of the O sites, stress-free", "series": ["Fluorite oxides with 2 Ba on cation sites and 2 anion vacancies, in a cell of 32 formula units, stress-free: the host changes", "HfO2 with 2 X on cation sites and 2 anion vacancies, in a cell of 32 formula units, stress-free: the element X changes", "HfO2 with n Ba on cation sites and n anion vacancies, in a cell of 32 formula units, stress-free: the number n changes"], "method": "Plane-wave PAW DFT in our DFT code, with static nuclei, in a neutral periodic cell of 32 formula units, Hf30Ba2O62. Structures were searched with the learned potential PET-MAD, which also proposed the steps, and relaxed on r²SCAN+rVV10's forces at the k-point (¼, ¼, ¼). Values in r²SCAN, PBEsol and LDA are each relaxed again in that functional, on its own lattice, and HSE06's are single points on the r²SCAN+rVV10 structures. Energies, gaps and charges are taken on four k-points that include Γ, after a search for lower electronic states, which also tries spin in the main method, and in the others if the gap is narrow. A gap is between the last filled and the first empty level there, a defect's included. The smooth cutoff is centred at 570 eV, or 510 eV in HSE06. The cell's edges are free and its angles held, but for the monoclinic phase's own. The polar phase's long axis is a, its polar and spacer layers alternate along b, and its polar axis is c. Space groups are those of the pure oxides. Each phase was tested for a plateau by relaxing its atoms further, towards 0.001 eV/Å, and then its cell if they moved, and any fall of over 0.5 meV per formula unit was kept. The cations are in one fixed quasi-random arrangement. Coordinations are Hoppe's effective ones, with their weighted bond lengths. PET-MAD tried each compensating vacancy or guest anion on each site in turn, separately in each stress-free phase. With several such vacancies that reaches only a few of their arrangements, so a phase's lowest one may lie several to tens of meV per formula unit under the one that is given. The search for the tetragonal phase leans against forms in which Hf and Zr lose their eighth bond, and of two searches for a sevenfold phase, one that keeps it whole is preferred to one that half collapses. Two cells' levels are lined up by the mean electrostatic potential at their O atoms. There is no vibrational, surface or interface energy.", "known_errors": ["The checks against measurements give mean differences, for r²SCAN+rVV10 unless another method is named. Our marks were set beforehand. A value's is in brackets, and changes between compositions or stresses have to be within 50% of their size, with 80% going the right way.", "The polar phase's lattice constants, against measured ones of HfO2 with Ce, Y or Zr and of ZrO2: 0.6% off on 16 values (mark 1%). This met our marks.", "The HSE06 gap, against a film of Hf0.5Zr0.5O2: 6% too high on 1 value (mark 10%). This met our marks.", "The tetragonal phase's energy over the monoclinic's at 0 K, against the heats of that change in hot HfO2 and ZrO2: 28% too high on 2 values (mark 30%); the change is 98% off. This missed our marks.", "Whether the dopants with which one lab found a high remanent polarisation (Y, La, Sr, Ba, Nd, Sm and Er) favour polar over monoclinic HfO2, at 6.25%, more than those with a low one (Al, Ga, In, Mg, Co and Ni): 42 of 42 pairs go the right way. This met our marks. The order within either group wasn't tested.", "Which way HfO2's phases move with more Y, Sr, Ba, Mg or Ce, against experiment: 5 of 6 go the right way. This met our marks. The wrong one is Mg's.", "Other dopants weren't checked, nor the effects of vacancies or strain.", "VASP's r²SCAN+rVV10 differs by 6% on 23 energies (of 36 meV per formula unit on average).", "In undoped crystals, on 33 energies (of 47 meV per formula unit on average), the differences from the RPA are 6% for r²SCAN+rVV10, 33% for r²SCAN, 13% for PBEsol, 35% for LDA and 50% for HSE06.", "A doped cell's stress-free phases are searched twice, the second time harder. So a lower form may remain.", "Another quasi-random arrangement of the dopants changed 84 energies between phases by 24% on average, and 28 meV per formula unit at most."], "doubts": ["Some of these results are doubtful; see the notes after them."], "energy_over_the_polar_phase_meV_per_formula_unit": {"monoclinic (P2₁/c)": {"r²SCAN+rVV10": 4.1, "r²SCAN": -14.8, "PBEsol": -12.0, "LDA": 2.9, "HSE06": -26.4, "methods_agree_on_the_sign": "no"}, "antipolar orthorhombic (Pbca)": {"r²SCAN+rVV10": -27.3, "r²SCAN": -24.2, "PBEsol": -23.8, "LDA": -25.4, "HSE06": -22.3, "methods_agree_on_the_sign": "yes"}, "tetragonal (P4₂/nmc)": {"r²SCAN+rVV10": 3.4, "r²SCAN": 2.3, "PBEsol": -2.8, "LDA": -5.7, "HSE06": -6.7, "methods_agree_on_the_sign": "no"}, "non-polar orthorhombic (Pbcn)": {"r²SCAN+rVV10": 65.8, "r²SCAN": 35.9, "HSE06": 24.6, "methods_agree_on_the_sign": "yes among these, but there is no value in PBEsol and LDA"}}, "lowest_of_these": {"r²SCAN+rVV10": "antipolar", "r²SCAN": "antipolar", "PBEsol": "antipolar", "LDA": "antipolar", "HSE06": "monoclinic"}, "r²SCAN+rVV10_over_the_polar_phase_in_two_other_quasi_random_arrangements_searched_once_meV_per_formula_unit": [{"monoclinic": -16.5, "antipolar": -53.0, "tetragonal": -2.3, "Pbcn": 38.5}, {"monoclinic": -11.1, "antipolar": 3.9, "tetragonal": -12.9}], "changes": {"from": "HfO2, stress-free", "the monoclinic (P2₁/c) phase's energy over the polar phase's, in meV per formula unit": {"r²SCAN+rVV10": 48.3, "r²SCAN": 46.9, "PBEsol": 48.8, "LDA": 52.5, "HSE06": 42.9, "methods_agree_on_the_sign": "yes"}, "the antipolar orthorhombic (Pbca) phase's energy over the polar phase's, in meV per formula unit": {"r²SCAN+rVV10": -7.5, "r²SCAN": -8.2, "PBEsol": -7.1, "LDA": -6.8, "HSE06": -8.9, "methods_agree_on_the_sign": "yes"}, "the tetragonal (P4₂/nmc) phase's energy over the polar phase's, in meV per formula unit": {"r²SCAN+rVV10": -77.9, "r²SCAN": -80.4, "PBEsol": -78.1, "LDA": -74.0, "HSE06": -83.9, "methods_agree_on_the_sign": "yes"}, "the non-polar orthorhombic (Pbcn) phase's energy over the polar phase's, in meV per formula unit": {"r²SCAN+rVV10": -0.1, "r²SCAN": 15.5, "HSE06": 28.7, "methods_agree_on_the_sign": "too close to tell among these, but there is no value in PBEsol and LDA"}, "the polar phase's gap, in eV": {"r²SCAN+rVV10": -0.61, "r²SCAN": -0.57, "PBEsol": -0.57, "LDA": -0.59, "HSE06": -0.7, "methods_agree_on_the_sign": "yes"}, "the polar phase's last filled and first empty levels, in eV": {"HSE06": [0.09, -0.61]}}, "phases": {"polar orthorhombic (Pca2₁)": {"search": "PET-MAD relaxed 299 starts, of which 189 kept this phase, and r²SCAN+rVV10 refined 2.", "r²SCAN+rVV10": {"a_b_c_A": [5.278, 5.013, 5.103], "volume_per_cation_site_A3": 33.76, "by_element": {"Ba": {"coordination": 6.7, "bond_A": 2.599, "bader_charge_e": 1.53}, "Hf": {"coordination": 6.5, "bond_A": 2.125, "bader_charge_e": 2.72}, "O": {"coordination": 3.2, "bond_A": 2.126, "bader_charge_e": -1.36}}, "mean_anion_shifts_from_fluorite_A": {"tetragonal_along_a": 0.354, "polar_along_c": 0.294, "antipolar_along_c": 0.298}, "rms_shift_from_the_pure_phase_A": 0.19}, "r²SCAN": {"a_b_c_A": [5.295, 5.03, 5.121]}, "PBEsol": {"a_b_c_A": [5.273, 5.016, 5.102]}, "LDA": {"a_b_c_A": [5.226, 4.973, 5.054]}, "gap_eV": {"r²SCAN+rVV10": 4.37, "r²SCAN": 4.41, "PBEsol": 3.81, "LDA": 3.78, "HSE06": 5.44}, "lowest_sites_found": [{"what": "anion vacancy", "bonded_sites": ["Ba", "Hf", "Hf"], "nearest_dopant_A": 2.0, "nearest_vacancy_A": 6.9}, {"what": "anion vacancy", "bonded_sites": ["Ba", "Hf", "Hf"], "nearest_dopant_A": 2.0, "nearest_vacancy_A": 6.9}]}, "monoclinic (P2₁/c)": {"search": "PET-MAD relaxed 171 starts, of which 170 kept this phase, and r²SCAN+rVV10 refined 8.", "r²SCAN+rVV10": {"a_b_c_A": [5.369, 5.141, 5.133], "angles_deg": [90.0, 90.0, 97.6], "volume_per_cation_site_A3": 35.11, "by_element": {"Ba": {"coordination": 6.2, "bond_A": 2.581, "bader_charge_e": 1.53}, "Hf": {"coordination": 6.4, "bond_A": 2.115, "bader_charge_e": 2.71}, "O": {"coordination": 3.2, "bond_A": 2.12, "bader_charge_e": -1.36}}}, "r²SCAN": {"a_b_c_A": [5.385, 5.157, 5.147], "angles_deg": [90.0, 90.0, 97.6]}, "PBEsol": {"a_b_c_A": [5.361, 5.142, 5.142], "angles_deg": [90.0, 90.0, 97.9]}, "LDA": {"a_b_c_A": [5.312, 5.095, 5.099], "angles_deg": [90.0, 90.0, 98.0]}, "gap_eV": {"r²SCAN+rVV10": 4.12, "r²SCAN": 4.14, "PBEsol": 3.57, "LDA": 3.53, "HSE06": 5.18}, "last_filled_and_first_empty_levels'_shifts_from_the_polar_phase_eV": {"HSE06": [-0.06, -0.33]}, "lowest_sites_found": [{"what": "anion vacancy", "bonded_sites": ["Ba", "Hf", "Hf"], "nearest_dopant_A": 2.0, "nearest_vacancy_A": 6.2}, {"what": "anion vacancy", "bonded_sites": ["Ba", "Hf", "Hf"], "nearest_dopant_A": 2.0, "nearest_vacancy_A": 6.2}]}, "antipolar orthorhombic (Pbca)": {"search": "PET-MAD relaxed 187 starts, of which 171 kept this phase, and r²SCAN+rVV10 refined 2.", "r²SCAN+rVV10": {"a_b_c_A": [5.267, 4.987, 5.111], "volume_per_cation_site_A3": 33.57, "by_element": {"Ba": {"coordination": 7.1, "bond_A": 2.623, "bader_charge_e": 1.53}, "Hf": {"coordination": 6.6, "bond_A": 2.126, "bader_charge_e": 2.72}, "O": {"coordination": 3.3, "bond_A": 2.126, "bader_charge_e": -1.36}}}, "r²SCAN": {"a_b_c_A": [5.278, 5.007, 5.127]}, "PBEsol": {"a_b_c_A": [5.263, 4.99, 5.108]}, "LDA": {"a_b_c_A": [5.22, 4.943, 5.061]}, "gap_eV": {"r²SCAN+rVV10": 4.61, "r²SCAN": 4.63, "PBEsol": 4.05, "LDA": 4.0, "HSE06": 5.75}, "last_filled_and_first_empty_levels'_shifts_from_the_polar_phase_eV": {"HSE06": [-0.1, 0.21]}, "lowest_sites_found": [{"what": "anion vacancy", "bonded_sites": ["Ba", "Hf", "Hf"], "nearest_dopant_A": 2.0, "nearest_vacancy_A": 6.5}, {"what": "anion vacancy", "bonded_sites": ["Ba", "Hf", "Hf"], "nearest_dopant_A": 2.0, "nearest_vacancy_A": 6.5}]}, "tetragonal (P4₂/nmc)": {"search": "PET-MAD relaxed 275 starts, of which 169 kept this phase, and r²SCAN+rVV10 refined 18.", "r²SCAN+rVV10": {"a_b_c_A": [5.187, 5.122, 5.096], "volume_per_cation_site_A3": 33.85, "by_element": {"Ba": {"coordination": 7.4, "bond_A": 2.61, "bader_charge_e": 1.54}, "Hf": {"coordination": 6.6, "bond_A": 2.134, "bader_charge_e": 2.73}, "O": {"coordination": 3.3, "bond_A": 2.139, "bader_charge_e": -1.37}}, "rms_shift_from_the_pure_phase_A": 0.4, "share_of_Hf_and_Zr_with_eight_bonds_of_those_that_vacancies_allow": 0.31}, "r²SCAN": {"a_b_c_A": [5.205, 5.135, 5.108]}, "PBEsol": {"a_b_c_A": [5.181, 5.12, 5.095]}, "LDA": {"a_b_c_A": [5.13, 5.076, 5.052]}, "gap_eV": {"r²SCAN+rVV10": 4.73, "r²SCAN": 4.75, "PBEsol": 4.19, "LDA": 4.15, "HSE06": 5.89}, "last_filled_and_first_empty_levels'_shifts_from_the_polar_phase_eV": {"HSE06": [-0.1, 0.35]}, "lowest_sites_found": [{"what": "anion vacancy", "bonded_sites": ["Ba", "Hf", "Hf", "Hf"], "nearest_dopant_A": 2.1, "nearest_vacancy_A": 5.7}, {"what": "anion vacancy", "bonded_sites": ["Ba", "Hf", "Hf", "Hf"], "nearest_dopant_A": 2.1, "nearest_vacancy_A": 5.7}]}, "non-polar orthorhombic (Pbcn)": {"search": "PET-MAD relaxed 251 starts, of which 218 kept this phase, and r²SCAN+rVV10 refined 5.", "r²SCAN+rVV10": {"a_b_c_A": [5.505, 5.043, 5.15], "volume_per_cation_site_A3": 35.75, "by_element": {"Ba": {"coordination": 7.3, "bond_A": 2.659, "bader_charge_e": 1.56}, "Hf": {"coordination": 5.8, "bond_A": 2.088, "bader_charge_e": 2.72}, "O": {"coordination": 2.9, "bond_A": 2.092, "bader_charge_e": -1.37}}}, "r²SCAN": {"a_b_c_A": [5.634, 5.002, 5.198]}, "gap_eV": {"r²SCAN+rVV10": 4.76, "r²SCAN": 4.52, "HSE06": 5.85}, "last_filled_and_first_empty_levels'_shifts_from_the_polar_phase_eV": {"HSE06": [-0.15, 0.26]}, "lowest_sites_found": [{"what": "anion vacancy", "bonded_sites": ["Ba", "Hf", "Hf"], "nearest_dopant_A": 2.0, "nearest_vacancy_A": 5.0}, {"what": "anion vacancy", "bonded_sites": ["Ba", "Hf", "Hf"], "nearest_dopant_A": 2.0, "nearest_vacancy_A": 5.0}]}}, "r²SCAN+rVV10_structure_of_the_polar_phase": {"cell_A": [[10.556, 0.0, 0.0], [0.0, 10.027, 0.0], [0.0, 0.0, 10.207]], "fractional_positions": {"Ba": "0.9918 0.9646 0.9911; 0.2574 0.4684 0.2393", "Hf": "0.0195 0.0131 0.4965; 0.9802 0.2445 0.2467; 0.9801 0.2471 0.7517; 0.0121 0.5214 0.0022; 0.0199 0.5087 0.4997; 0.9893 0.7405 0.2602; 0.9890 0.7335 0.7289; 0.2318 0.0200 0.2565; 0.2347 0.0075 0.7455; 0.2549 0.2334 0.9792; 0.2667 0.2396 0.5096; 0.2321 0.5114 0.7506; 0.2702 0.7474 0.0009; 0.2699 0.7433 0.4972; 0.5145 0.0163 0.0040; 0.5201 0.0103 0.5037; 0.5019 0.2352 0.2612; 0.4846 0.2448 0.7531; 0.5098 0.5113 0.9964; 0.5155 0.5158 0.4994; 0.4831 0.7489 0.2528; 0.4828 0.7449 0.7501; 0.7414 0.0126 0.2479; 0.7342 0.0144 0.7479; 0.7640 0.2485 0.0012; 0.7711 0.2449 0.5014; 0.7339 0.5131 0.2566; 0.7316 0.5120 0.7523; 0.7458 0.7367 0.0127; 0.7659 0.7460 0.5036", "O": "0.1456 0.1673 0.1331; 0.1203 0.1598 0.3771; 0.1306 0.1459 0.6235; 0.1213 0.1568 0.8640; 0.0388 0.4164 0.1728; 0.1817 0.4101 0.4706; 0.0602 0.4217 0.6947; 0.1854 0.4209 0.9460; 0.1143 0.6809 0.1111; 0.1184 0.6485 0.3789; 0.1346 0.6489 0.6212; 0.1138 0.6532 0.8674; 0.0648 0.9242 0.2346; 0.1943 0.9242 0.4501; 0.0630 0.9139 0.6920; 0.2069 0.9115 0.9197; 0.3862 0.1392 0.1239; 0.3738 0.1111 0.3742; 0.3875 0.1088 0.6253; 0.3694 0.1035 0.8716; 0.4269 0.3478 0.4236; 0.3142 0.3369 0.6934; 0.4263 0.3440 0.9319; 0.3947 0.6299 0.1145; 0.3806 0.6191 0.3807; 0.3811 0.6045 0.6263; 0.3644 0.6104 0.8725; 0.3215 0.8599 0.1760; 0.4351 0.8507 0.4285; 0.3214 0.8410 0.6774; 0.4489 0.8447 0.9282; 0.6343 0.1461 0.1276; 0.6257 0.1437 0.3790; 0.6343 0.1516 0.6268; 0.6113 0.1461 0.8793; 0.5366 0.4117 0.1790; 0.6760 0.4086 0.4284; 0.5662 0.4160 0.6842; 0.6798 0.4179 0.9312; 0.6288 0.6396 0.1321; 0.6202 0.6513 0.3781; 0.6332 0.6479 0.6280; 0.6139 0.6479 0.8773; 0.5753 0.9113 0.1762; 0.6878 0.9125 0.4291; 0.5700 0.9122 0.6789; 0.7053 0.9167 0.9332; 0.8746 0.1206 0.1285; 0.8711 0.1052 0.3762; 0.8846 0.1088 0.6223; 0.8527 0.1293 0.8639; 0.7993 0.3433 0.1849; 0.9303 0.3453 0.4270; 0.8140 0.3476 0.6746; 0.9233 0.3600 0.9238; 0.8717 0.6077 0.1248; 0.8653 0.6096 0.3751; 0.8800 0.6019 0.6238; 0.8692 0.6492 0.8791; 0.8268 0.8473 0.1718; 0.9372 0.8352 0.4502; 0.8195 0.8439 0.6870"}}, "notes_on_the_results": {"doubts": ["The cell that is listed as tetragonal is so only on average. It has distorted with the cell's own period, and only 31% of the Hf and Zr that could have eight bonds keep them. An undistorted tetragonal phase would lie higher.", "In PBEsol, the Pbcn phase relaxed to a structure nearer to the tetragonal phase. It ended 0.47 Å rms from the pure tetragonal phase, with 4 atoms over 0.7 Å from its sites, and 36% of the way to the monoclinic phase.", "In LDA, the Pbcn phase relaxed to a structure nearer to the tetragonal phase. It ended 0.47 Å rms from the pure tetragonal phase, with 6 atoms over 0.7 Å from its sites, and 36% of the way to the monoclinic phase."]}, "run_times": ["one phase's search with PET-MAD, and its r²SCAN+rVV10 relaxations in our DFT code, 15 runs (94 atoms): 995 to 2,516 s each on 4 vCPUs (AMD EPYC).", "one phase's search with PET-MAD, and its r²SCAN+rVV10 relaxations in our DFT code, 5 runs (94 atoms): 2,187 to 3,698 s each on 8 vCPUs (AMD EPYC).", "tighter r²SCAN+rVV10 relaxations of the phases in our DFT code, 14 runs (94 atoms): 53 to 144 s each on 8 vCPUs (AMD EPYC, Intel Xeon).", "r²SCAN+rVV10 single points in our DFT code, with a search for lower electronic states and Bader charges (94 atoms): 1,210 s on 8 vCPUs (AMD EPYC).", "the phases, bands and saddle relaxed again in r²SCAN, in our DFT code, with steps from PET-MAD (94 atoms): 1,031 s on 4 vCPUs (AMD EPYC).", "tighter r²SCAN relaxations of the phases in our DFT code (94 atoms): 659 s on 8 vCPUs (Intel Xeon).", "r²SCAN single points in our DFT code, with a search for lower electronic states (94 atoms): 474 s on 8 vCPUs (AMD EPYC).", "the phases, bands and saddle relaxed again in PBEsol, in our DFT code, with steps from PET-MAD (94 atoms): 933 s on 4 vCPUs (AMD EPYC).", "tighter PBEsol relaxations of the phases in our DFT code (94 atoms): 194 s on 8 vCPUs (AMD EPYC).", "PBEsol single points in our DFT code, with a search for lower electronic states (94 atoms): 110 s on 8 vCPUs (AMD EPYC).", "the phases, bands and saddle relaxed again in LDA, in our DFT code, with steps from PET-MAD (94 atoms): 1,047 s on 4 vCPUs (AMD EPYC).", "tighter LDA relaxations of the phases in our DFT code (94 atoms): 307 s on 8 vCPUs (AMD EPYC).", "LDA single points in our DFT code, with a search for lower electronic states (94 atoms): 108 s on 8 vCPUs (AMD EPYC).", "HSE06 single points in our DFT code, with a search for lower electronic states (94 atoms): 68 s on one H200.", "r²SCAN+rVV10 single points in our DFT code, with a search for lower electronic states, 2 runs (94 atoms): 222 to 233 s each on 8 vCPUs (AMD EPYC)."]}